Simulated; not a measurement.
{"material": "amorphous Si₅₆H₂₉N₁₅ at 2.368 g/cm³", "nominal_atomic_percent": {"H": 29.0, "N": 15.0, "Si": 56.0}, "how_its_cells_were_made": "Learned potentials (NEPs) cooled 6 melts of about 126 atoms (starting temperature 2600 to 3100 K) at 5.6 to 25 K/ps, at the stated density. Of several coolings of each, the amorphous one of lowest energy was annealed by the learned potential PET-MAD. The amorphous ones were 6 from NEP89. VASP, in r²SCAN+rVV10 without spin, then relaxed each glass's atoms at 0 K. Springs hindered gas molecules from forming while it was hot. The density is an input. So fast a quench leaves far more dangling bonds than a real film has, and the composition may really crystallise or unmix.", "cell": "Number 2 of 6. One cell's values scatter about the glass's.", "atoms_in_the_cell": {"H": 37, "N": 19, "Si": 71}, "structure": {"method": "A learned potential's quench, last relaxed in r²SCAN+rVV10 by our DFT code.", "cubic_cell_side_angstrom": 11.723, "positions_angstrom": {"H": [[7.94, 5.49, 9.1], [6.42, 7.34, 9.2], [2.99, 2.71, 7.65], [3.53, 0.53, 9.13], [1.77, 11.1, 8.81], [7.87, 6.46, 6.41], [8.11, 6.13, 0.64], [7.47, 2.43, 9.14], [2.09, 9.51, 2.22], [6.19, 4.05, 8.85], [0.01, 10.14, 2.91], [3.94, 7.04, 6.54], [1.45, 7.82, 5.75], [2.35, 5.48, 6.71], [9.8, 5.61, 11.13], [6.77, 5.62, 10.87], [1.45, 9.92, 7.02], [7.89, 8.89, 8.88], [2.87, 7.32, 4.04], [8.2, 7.55, 10.84], [3.44, 9.62, 9.63], [2.64, 7.38, 1.54], [2.82, 9.29, 0.21], [5.83, 9.84, 9.64], [7.47, 9.69, 10.98], [11.63, 8.75, 7.4], [4.57, 8.18, 8.54], [2.29, 2.23, 9.93], [0.24, 0.38, 10.3], [3.84, 9.54, 7.25], [10.82, 11.33, 8.3], [1.11, 8.26, 3.83], [4.84, 5.27, 11.23], [9.28, 9.57, 1.86], [8.78, 3.82, 10.44], [2.76, 9.3, 5.1], [6.28, 6.07, 7.49]], "N": [[11.53, 6.23, 6.94], [11.41, 3.6, 10.75], [8.6, 11.65, 0.4], [4.09, 5.63, 8.75], [10.18, 4.48, 8.41], [2.99, 7.12, 10.66], [9.92, 9.87, 10.15], [9.87, 7.27, 9.13], [7.87, 11.55, 9.31], [8.79, 6.23, 6.74], [10.7, 7.94, 0.17], [11.22, 10.75, 0.63], [2.0, 7.51, 8.26], [0.96, 9.13, 10.37], [9.92, 1.75, 9.47], [0.71, 1.53, 8.05], [2.46, 4.47, 10.96], [0.43, 6.3, 10.31], [1.2, 4.26, 8.62]], "Si": [[3.38, 7.94, 0.37], [2.87, 3.71, 0.73], [7.02, 10.33, 6.59], [9.98, 8.53, 4.99], [6.8, 10.0, 3.25], [2.86, 0.51, 3.59], [7.95, 8.2, 4.06], [4.84, 1.68, 6.57], [6.33, 10.89, 8.72], [8.72, 3.42, 5.03], [0.49, 3.43, 5.57], [3.66, 7.15, 8.0], [4.0, 1.71, 0.45], [0.42, 0.52, 0.73], [5.81, 1.8, 10.76], [4.73, 1.48, 2.67], [4.03, 5.14, 2.18], [10.64, 4.65, 4.36], [0.39, 5.51, 2.69], [10.75, 7.18, 1.74], [6.63, 4.33, 4.61], [4.9, 1.0, 8.77], [2.77, 10.06, 6.37], [8.5, 10.7, 10.67], [2.92, 0.54, 5.86], [10.03, 3.44, 9.76], [10.55, 6.77, 10.63], [9.38, 8.88, 8.81], [9.37, 9.93, 6.69], [10.23, 6.4, 5.78], [8.7, 2.03, 3.22], [5.63, 8.2, 0.43], [10.37, 0.47, 3.45], [0.8, 7.61, 7.05], [6.05, 8.69, 5.32], [6.8, 0.62, 3.42], [6.75, 0.71, 5.72], [6.84, 7.07, 10.59], [11.68, 4.61, 7.51], [2.56, 4.58, 5.55], [5.56, 10.34, 1.29], [9.74, 10.95, 1.54], [5.43, 6.99, 2.34], [0.92, 4.67, 10.26], [11.53, 8.74, 3.34], [1.53, 7.55, 9.91], [5.43, 4.93, 7.93], [8.74, 1.62, 6.46], [6.91, 2.91, 0.74], [3.67, 5.56, 10.4], [8.42, 1.36, 8.73], [2.56, 11.69, 0.15], [11.19, 2.65, 0.46], [0.71, 1.24, 6.32], [0.78, 1.3, 2.92], [8.91, 5.65, 1.8], [6.92, 0.5, 0.65], [4.77, 3.91, 5.98], [1.86, 2.67, 8.59], [7.29, 6.15, 3.37], [0.97, 3.4, 2.0], [4.56, 8.86, 3.57], [9.11, 3.33, 1.34], [11.29, 0.77, 9.05], [9.14, 5.87, 8.35], [2.46, 5.91, 3.7], [5.66, 3.58, 2.66], [11.21, 9.46, 11.23], [10.4, 0.11, 5.78], [2.21, 10.35, 10.01], [3.22, 10.47, 2.13]]}}, "density": {"method": "It's an input.", "g_per_cm3": 2.37}, "pressure": {"method": "The static pressure at that density, in r²SCAN+rVV10 by our DFT code.", "known_error": "It was within 1.5 GPa of VASP's in 19 films. It depends on the quench, and isn't a prediction of a deposited film's stress.", "gpa": 6.9}, "thermal_conductivity": {"method": "Calculated by the harmonic theory of Allen and Feldman, in r²SCAN+rVV10 without spin, by our plane-wave PAW DFT code. That relaxed the cell's atoms again at its volume, to 0.003 eV/Å, and found its force constants by perturbation theory, at 500 eV and the k-point (¼, ¼, ¼). They were interpolated to 4×4×4 wavevectors, with the long-ranged forces of the Born charges. A mode's diffusivity sums its couplings to the others by the heat flux, and we gave that sum's delta function a Gaussian's standard deviation of 1.3 meV, which is four spacings of the lower half of the modes. The modes have Bose–Einstein statistics, and the structure is frozen at every temperature. Anharmonicity, the long free paths of sound waves, any electrons' heat and a film's interfaces are left out.", "known_error": "It failed its check, and can read far too low. For 17 films of silicon nitride, silicon and carbon at room temperature, it gave a median 0.7 of the measured value, and 0.4 to 1.0 for eight in ten. It told them apart no better than one constant does. Hydrogenated silicon came out at a third of the measured value, and a bulk diamond-like carbon at under a tenth. Three carbon films read 0.8 to 1.5 at room temperature, and 0.4 to 0.9 at 100 K.", "cautions": ["Some of these results are doubtful; see the notes after them."], "at_300_k_w_per_m_k": 0.649, "along_x_y_and_z_at_300_k_w_per_m_k": [0.641, 0.686, 0.621], "by_temperature_w_per_m_k": {"100 K": 0.358, "150 K": 0.481, "200 K": 0.559, "250 K": 0.612, "300 K": 0.649, "400 K": 0.695, "500 K": 0.722, "600 K": 0.738}, "notes_on_the_results": {"cautions": ["In this cell, halving or doubling the Gaussian changes the value at 100 K by 10%."]}}, "dielectric_response": {"method": "Perturbation theory in r²SCAN+rVV10 by our DFT code, on a shifted 2×2×2 mesh, with the ions' part from the harmonic modes at Γ. One soft mode can dominate that part in a cell.", "known_error": "These weren't checked against measurements, and defect levels in a quenched cell's gap can inflate them. In 16 cells the electronic constant was a median 7% above that of a method in VASP, and the static one 11%.", "electronic_dielectric_constant": 9.87, "static_dielectric_constant": 12.4, "mean_born_charges_e": {"H": -0.57, "N": -3.08, "Si": 1.12}}, "run_times": ["r²SCAN+rVV10 relaxation, perturbation theory with a field and Allen–Feldman sums in our DFT code (127 atoms): 1,764 s on 16 vCPUs (AMD EPYC)."]}